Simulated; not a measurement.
{"title": "A matched pair for the selective deposition of Al₂O₃: AlMe₂(OiPr), with AcOH as the inhibitor, on Ru(0001) and on Al₂O₃", "precursor": "AlMe₂(OiPr) [isopropoxodimethylaluminium]", "inhibitor": "AcOH [acetic acid]", "co-reactant": "H₂O [water]", "series": ["Selective deposition: each precursor, after AcOH [acetic acid], on two surfaces. The first is bare Ru(0001), and the second is amorphous Al₂O₃ with 7.2 OH per nm²", "Selective deposition: AlMe₂(OiPr) [isopropoxodimethylaluminium], after each inhibitor, on two surfaces. The first is bare Ru(0001), and the second is amorphous Al₂O₃ with 7.2 OH per nm²"], "method": "Plane-wave PAW DFT, on periodic slabs. Learned potentials quenched any glass and proposed the poses and paths, and r²SCAN+rVV10 refined the lowest, so it gives the structures, bond lengths and charges. The other functionals' energies are single points on those structures, with hybrids only where the slab has a gap. A lower pose or path may exist, and only a few sorts of first reaction were searched. On a layer those were up to three sorts at what is left of the surface, and one attack on the inhibitor.", "known_errors": "Such calculations failed our test of whether they predict a measured selectivity. A kinetic rule, which we fixed beforehand, turned their energies into a call of growth on one surface, on the other, or with no selectivity. It was right for 22 of 50 published cases (44%), where always saying “no selectivity” is right for 25. Of the 25 selective cases it got 6 and had 3 backwards, and it called 9 of the other 25 selective. Where all the functionals agreed it was right for 19 of 38. On 24 further cases it got 11, as does that same guess. This tests the slabs, the energies and that rule together, and says nothing of any one energy's accuracy. The simpler comparisons of rates that are given here weren't tested themselves, and neither they nor the methods' agreement should be read as a forecast of whether or where a film grows. Each surface is one small, ideal patch, which is taken to stay as it is. A rate is that of the most reactive site that was found, however scarce, so a face with few such sites can seem as reactive as one with many. Steps, grain boundaries, dirt, later reactions, the precursor's decomposition in the gas and the growth of nuclei are left out, so a ratio of first steps' rates isn't a film's selectivity. This method's transition states missed our check against measurements: r²SCAN+rVV10 put 18 of 19, mostly of small molecules on silicon and metals, lower against the gas than experiments do, and was off by 0.38 eV on average (76% of their mean size, or 3.7 decades in a rate at 250 °C), and rev-vdW-DF2 by 0.30 eV (59%). A second check judged r²SCAN+rVV10's mean errors by pass marks that we fixed beforehand. Its measurements are mostly of small molecules, and its desorptions mostly of weakly bound ones, near 200 K. The 55 free-energy barriers to desorption from metals were 22% off, mostly too high, which passes, but is no better than guessing one value for all (rev-vdW-DF2 was 30% off, mostly too low, and misses). Without Au and Ag r²SCAN+rVV10's error is 32%, which would miss. The 31 on bare oxides and graphite were 18% off, which passes (rev-vdW-DF2 was 29% off, and misses). The 20 prefactors of desorption were 1.5 decades off, mostly too high, which only just passes, but is no better than guessing one value for all. The 16 free-energy barriers to a first reaction on metals were 26% off, mostly too low, which misses (rev-vdW-DF2 was 26% off, mostly too low, and misses). The 14 free-energy barriers to a layer's decomposition on metals were 51% off, mostly too high, which misses, and is no better than guessing one value for all (rev-vdW-DF2 was 50% off, and misses). The worst was four times too high, in a perfect layer that left its fragments no free site, and 3 more layers gave no value. The 10 chances that a precursor reacts at a collision were 4.2 decades off, too high in 8, which misses, and is no better than guessing one value for all (rev-vdW-DF2 was 4.0 decades off, too high in 8, and misses). About half of those references are our estimates from the dose that saturates a face, whereas the calculation is for its best site. The 12 chances that H₂ or CH₄ reacts at a collision with a metal were 1.6 decades off, too high in 12, which passes (rev-vdW-DF2 was 1.0 decades off, too high in 10, and passes). The 43 full layers' densities were 27% off, which misses. On metals the outcome was right for 42 of 43 molecules that react on heating, and 18 of 27 that leave whole, which misses. Another 5 of its slowest cases hadn't ended. No rate was checked for a precursor of Mo, Ru or Hf, on a native oxide, or for any precursor on a layer. The Al₂O₃ slab isn't in its lowest form. The values here count from the slab as it was prepared, unless they say otherwise.", "definitions": "Energies are electronic ones, in eV, with no zero-point term. A binding energy, a top and a reaction energy count from the surface and the molecule apart, and are negative where they lie lower. A reaction's top is its highest saddle, or what stands in for one, and its products may lie higher still. Its barrier is that top above the whole molecule's bound state, as it's given. No barrier was searched between that state and the gas or a path's start, so the desorption barrier is taken as the binding's size. A reaction's values are those of the site where its path was followed, and its product may lie lower at another. A table of the fastest reaction's rates takes each method's own fastest at each temperature. But on a layer each reaction's way in from the gas was followed too, and gives the top where it's the harder step. A layer's loss counts from the intact layer, with any co-reactant apart. It's that of one of the better-held molecules, so a weaker one may go sooner, and the last ones later. A method that has no value for it is given r²SCAN+rVV10's in the fates. Those and the uptakes are a freshly dosed layer's, before any co-reactant. A star marks what is bound to the surface, and ·H a molecule or ligand that has taken up a hydrogen.", "rates": {"about": "Rates are by transition-state theory, from each named method's energies on r²SCAN+rVV10's structures, with a value for each temperature. The spread is the range of the methods' logarithms. rev-vdW-DF2 and optB88-vdW are close kin, so their agreement shows little. Gases are ideal, with their translation, rigid rotation, symmetry number and spin. Calculated vibrations are r²SCAN+rVV10's harmonic ones, of the whole molecule and of the surface's light atoms that it engages. A small imaginary one counts as real, and any under 50 cm⁻¹ is raised to that. Estimated vibrations come from a rule of ours, which turns a gas's rigid motions into soft vibrations and is fitted to calculated ones, so their prefactors are only typical ones. On 919 calculated states, most of them outside that fit, it misses the free energy's thermal part by 12% on average (about 13-fold in a rate at 280 °C), and by far more with bulky ligands, so it's shifted to match a like calculated state where there is one. For a bulky precursor that is bonded or reacting on an insulator's layer, that shift instead comes from fits of ours to how tightly its structure is held, made on about 4,000 calculated states. With each face left out in turn, they miss those states' thermal part by 5% on average (about threefold in a rate at 250 °C). They're less sure in the most crowded states, and at a top that is no saddle. On a conductor's layer the same fits are used, and are less sure, since they were made on insulators. They're corrected there by half of their mean miss on the clean face, for that precursor or else for others. Every site is taken to cover 0.2 nm², to match the calculated one, to ignore its neighbours and to trap each molecule that strikes it while it's empty. Desorption follows from that by detailed balance. “At once” marks a constant over kT/h, about 10¹³ s⁻¹, where this theory fails and no spread is given. A reaction's rate is how fast an unreacted site is converted for good, if that were its only reaction. A product can fall back until its by-product leaves, or until a further step uses it up, which is assumed to take a second. Only the time that a site spends unreacted is counted, so a rate can exceed that step's. A reaction with no barrier, whose product lies below the bound molecule, is taken straight from the gas, with no wait as that molecule, so its rate is an upper limit. A layer's group that leaves as a molecule counts as lost only once it's in the gas. An H atom that splits off an arriving molecule on a metal is assumed not to return. The rate includes the wait for a molecule, so it can't exceed the collisions, and methods that all reach that limit may still differ on the barrier. Tunnelling, other conformers and a weakly bound molecule's free gliding are left out, so the spread isn't the whole error. These are single steps on an ideal face, and not rates of growth.", "celsius": [150, 250, 350], "pressures_Pa": {"precursor": 10, "inhibitor": 100, "co-reactant": 100}}, "surfaces": {"Ru(0001)": {"is": "bare Ru(0001)", "work_function_eV": {"r²SCAN+rVV10": 5.15}}, "Al₂O₃": {"is": "amorphous Al₂O₃ with 7.2 OH per nm²", "note": "This is one patch of 1.1 nm² of one glass, whose sites differ from each other and from other patches'.", "slab's_band_edges_from_the_vacuum_eV": {"r²SCAN+rVV10": {"highest_filled": -6.72, "lowest_empty": -2.14}, "HSE06-D3(BJ)": {"highest_filled": -7.6, "lowest_empty": -1.92}}}}, "precursor_on_the_clean_surfaces": {"Ru(0001)": {"cell": "1.01 nm², 64 atoms before the gas, 3×3 k-points and 540 eV", "whole_molecule": {"held_by": "3 bonds between its Al and the face's Ru, 1 bond between its O and the face's Ru and 2 bonds between its C and the face's Ru", "shortest_distances_Å": {"its Al to the face's Ru": 2.53, "its O to the face's Ru": 2.18, "its C to the face's Ru": 2.53}, "its_most_stretched_bond": "Al–O, by 4%", "bader_charge_of_the_bound_molecule_e": 0.25, "binding_energy_eV": {"r²SCAN+rVV10": -2.57, "rev-vdW-DF2": -2.02, "optB88-vdW": -1.97, "spread": "0.60 eV (23%)"}, "vibrations": "calculated", "desorption": {"log10_prefactor_per_second_at_250_C": 20.0, "log10_rate_constant_per_second": {"r²SCAN+rVV10": [-10.5, -4.7, -0.7], "rev-vdW-DF2": [-3.9, 0.7, 3.7], "optB88-vdW": [-3.4, 1.1, 4.1], "spread": [7.1, 5.8, 4.8]}}}, "fastest_reaction_by_r²SCAN+rVV10_at_250_C": {"equation": "AlMe₂(OiPr) → AlMe(OiPr)* + Me*", "doubts": ["Some of these results are doubtful; see the notes after them."], "sort": "scission of its Al–Me bond", "bader_charge_of_the_gas's_atoms_at_its_end_e": 0.3, "reaction_energy_eV": {"r²SCAN+rVV10": -3.15, "rev-vdW-DF2": -2.71, "optB88-vdW": -2.61, "spread": "0.54 eV (17%)"}, "vibrations": "calculated", "notes_on_the_results": {"doubts": ["No barrier was found on the path to its product, so its rate is an upper limit.", "Its reaction energy is that of a lower form of the product, to which no way was calculated."]}}, "log10_rate_of_the_fastest_reaction_per_site_per_second": {"r²SCAN+rVV10": [4.4, 4.3, 4.3], "rev-vdW-DF2": [4.4, 4.3, 4.3], "optB88-vdW": [4.4, 4.3, 4.3], "spread": [0.0, 0.0, 0.0]}, "other_reactions": [{"equation": "AlMe₂(OiPr) → C₅H₁₂AlO* + H*, by C–H scission", "notes_on_the_results": {"doubts": ["No path was found."]}}]}, "Al₂O₃": {"cell": "1.11 nm², 111 atoms before the gas, 1×1 k-points and 540 eV", "doubts": ["Some of these results are doubtful; see the notes after them."], "whole_molecule": {"held_by": "1 bond between its O and the face's Al and 1 bond between its Al and the face's O", "shortest_distances_Å": {"its O to the face's Al": 1.88, "its Al to the face's O": 1.89}, "its_most_stretched_bond": "Al–O, by 11%", "bader_charge_of_the_bound_molecule_e": 0.01, "binding_energy_eV": {"r²SCAN+rVV10": -2.67, "rev-vdW-DF2": -2.31, "optB88-vdW": -2.59, "HSE06-D3(BJ)": -2.67, "ωB97M-V": -2.74, "spread": "0.43 eV (16%)"}, "vibrations": "calculated", "desorption": {"log10_prefactor_per_second_at_250_C": 21.2, "log10_rate_constant_per_second": {"r²SCAN+rVV10": [-8.7, -3.0, 0.9], "rev-vdW-DF2": [-4.4, 0.5, 3.8], "optB88-vdW": [-7.8, -2.2, 1.5], "HSE06-D3(BJ)": [-8.7, -3.0, 0.9], "ωB97M-V": [-9.6, -3.7, 0.3], "spread": [5.2, 4.2, 3.5]}}}, "fastest_reaction_by_r²SCAN+rVV10_at_250_C": {"equation": "O–H* + AlMe₂(OiPr) → O–AlMe₂* + iPrOH", "doubts": ["Some of these results are doubtful; see the notes after them."], "sort": "exchange of its OiPr with the face's O–H", "lengths_at_its_top_Å": {"O–H, parting": 1.25, "H–O, forming": 1.18, "Al–O, forming": 1.83}, "barrier_eV": {"r²SCAN+rVV10": 0.25, "rev-vdW-DF2": 0.15, "optB88-vdW": 0.18, "HSE06-D3(BJ)": 0.25, "ωB97M-V": 0.41, "spread": "0.26 eV (104%)"}, "top_eV": {"r²SCAN+rVV10": -2.41, "rev-vdW-DF2": -2.15, "optB88-vdW": -2.41, "HSE06-D3(BJ)": -2.41, "ωB97M-V": -2.33, "spread": "0.26 eV (11%)"}, "reaction_energy_with_the_by_product_in_the_gas_eV": {"r²SCAN+rVV10": -1.79, "rev-vdW-DF2": -1.56, "optB88-vdW": -1.71, "HSE06-D3(BJ)": -1.85, "ωB97M-V": -1.8, "spread": "0.29 eV (16%)"}, "desorption_barrier_of_the_by_product_eV": {"r²SCAN+rVV10": 0.62, "rev-vdW-DF2": 0.61, "optB88-vdW": 0.71, "HSE06-D3(BJ)": 0.56, "ωB97M-V": 0.56, "spread": "0.15 eV (24%)"}, "vibrations": "calculated and estimated", "log10_prefactor_per_second_at_250_C": 13.7, "notes_on_the_results": {"doubts": ["A neighbouring proton served, and at the path's end its group hasn't got the reacting group's own in return.", "Its top has no imaginary vibration among the atoms that were moved, so it's very flat, or needs more of the face to move."]}}, "log10_rate_of_the_fastest_reaction_per_site_per_second": {"r²SCAN+rVV10": [4.4, 4.3, 4.3], "rev-vdW-DF2": [4.4, 4.3, 4.3], "optB88-vdW": [4.4, 4.3, 4.3], "HSE06-D3(BJ)": [4.4, 4.3, 4.3], "ωB97M-V": [4.4, 4.3, 4.3], "spread": [0.0, 0.0, 0.0]}, "other_reactions": [{"equation": "AlMe₂(OiPr) → AlC₅H₁₃O(H)*, with what it took from the face in brackets", "r²SCAN+rVV10": {"reaction_energy_eV": -2.57}, "notes_on_the_results": {"doubts": ["No barrier was found.", "At 250 °C its product mostly falls back."]}}, {"equation": "O–H* + AlMe₂(OiPr) → O–AlMe(OiPr)* + CH₄", "r²SCAN+rVV10": {"top_eV": -1.9, "reaction_energy_with_the_by_product_in_the_gas_eV": -3.25}}], "notes_on_the_results": {"doubts": ["One of the face's protons moved to, or well towards, another atom under the bound molecule. The binding includes that, and no barrier to it was searched for."]}}}, "inhibitor_on_the_clean_surfaces": {"Ru(0001)": {"cell": "1.01 nm², 64 atoms before the gas, 3×3 k-points and 540 eV", "whole_molecule": {"held_by": "1 bond between its O and the face's Ru", "shortest_distances_Å": {"its O to the face's Ru": 2.15}, "its_most_stretched_bond": "O–H, by 4%", "bader_charge_of_the_bound_molecule_e": -0.04, "binding_energy_eV": {"r²SCAN+rVV10": -1.11, "rev-vdW-DF2": -0.92, "optB88-vdW": -0.95, "spread": "0.19 eV (17%)"}, "vibrations": "calculated", "desorption": {"log10_prefactor_per_second_at_250_C": 16.7, "log10_rate_constant_per_second": {"r²SCAN+rVV10": [4.2, 6.6, 8.2], "rev-vdW-DF2": [6.4, 8.4, 9.7], "optB88-vdW": [6.1, 8.1, 9.5], "spread": [2.2, 1.8, 1.5]}}}, "fastest_reaction_by_r²SCAN+rVV10_at_250_C": {"equation": "AcOH → OAc* + H*, by O–H scission", "doubts": ["Some of these results are doubtful; see the notes after them."], "sort": "scission of its O–H bond", "lengths_at_its_top_Å": {"O–H, parting": 1.25}, "bader_charge_of_the_gas's_atoms_at_its_end_e": -0.89, "barrier_eV": {"r²SCAN+rVV10": 0.39, "rev-vdW-DF2": 0.41, "optB88-vdW": 0.44, "spread": "0.05 eV (13%)"}, "top_eV": {"r²SCAN+rVV10": -0.72, "rev-vdW-DF2": -0.51, "optB88-vdW": -0.51, "spread": "0.21 eV (29%)"}, "reaction_energy_eV": {"r²SCAN+rVV10": -2.26, "rev-vdW-DF2": -1.93, "optB88-vdW": -1.94, "spread": "0.33 eV (15%)"}, "vibrations": "calculated and estimated", "log10_prefactor_per_second_at_250_C": 12.8, "notes_on_the_results": {"doubts": ["Its reaction energy is that of a lower form of the product, to which no way was calculated."]}}, "other_reactions": [{"equation": "AcOH → C₂H₃O₂* + H*, by C–H scission", "doubts": ["Some of these results are doubtful; see the notes after them."], "r²SCAN+rVV10": {"reaction_energy_eV": -1.68}, "notes_on_the_results": {"doubts": ["Its reaction energy is that of a lower form of the product, to which no way was calculated."]}}]}, "Al₂O₃": {"cell": "1.11 nm², 111 atoms before the gas, 1×1 k-points and 540 eV", "doubts": ["Some of these results are doubtful; see the notes after them."], "whole_molecule": {"held_by": "1 bond between its O and the face's Al and 1 hydrogen bond between its H and the face's O", "shortest_distances_Å": {"its O to the face's Al": 1.88, "its H to the face's O": 1.4}, "its_most_stretched_bond": "O–H, by 12%", "bader_charge_of_the_bound_molecule_e": -0.08, "binding_energy_eV": {"r²SCAN+rVV10": -1.5, "rev-vdW-DF2": -1.32, "optB88-vdW": -1.42, "HSE06-D3(BJ)": -1.42, "ωB97M-V": -1.42, "spread": "0.18 eV (12%)"}, "vibrations": "calculated", "desorption": {"log10_prefactor_per_second_at_250_C": 18.4, "log10_rate_constant_per_second": {"r²SCAN+rVV10": [1.2, 4.5, 6.7], "rev-vdW-DF2": [3.3, 6.2, 8.1], "optB88-vdW": [2.2, 7.4], "HSE06-D3(BJ)": [2.2, 7.4], "ωB97M-V": [2.2, 7.4]}}}, "fastest_reaction_by_r²SCAN+rVV10_at_250_C": {"equation": "OH* + AcOH → OAc* + H₂O", "sort": "condensation of its O–H with the face's O–H group", "lengths_at_its_top_Å": {"O–H, parting": 1.03, "H–O, forming": 1.53, "Al–O, forming": 2.64}, "barrier_eV": {"r²SCAN+rVV10": 0.6, "rev-vdW-DF2": 0.53, "optB88-vdW": 0.53, "HSE06-D3(BJ)": 0.55, "ωB97M-V": 0.56, "spread": "0.07 eV (12%)"}, "top_eV": {"r²SCAN+rVV10": -0.9, "rev-vdW-DF2": -0.79, "optB88-vdW": -0.89, "HSE06-D3(BJ)": -0.87, "ωB97M-V": -0.85, "spread": "0.11 eV (12%)"}, "reaction_energy_with_the_by_product_in_the_gas_eV": {"r²SCAN+rVV10": -0.63, "rev-vdW-DF2": -0.54, "optB88-vdW": -0.62, "HSE06-D3(BJ)": -0.71, "ωB97M-V": -0.67, "spread": "0.17 eV (27%)"}, "the_same_with_the_product_settled_to_a_lower_form_which_the_rates_do_not_use_eV": {"r²SCAN+rVV10": -0.81, "rev-vdW-DF2": -0.67, "optB88-vdW": -0.75, "HSE06-D3(BJ)": -0.77, "ωB97M-V": -0.9, "spread": "0.23 eV (28%)"}, "desorption_barrier_of_the_by_product_eV": {"r²SCAN+rVV10": 0.39, "rev-vdW-DF2": 0.35, "optB88-vdW": 0.35, "HSE06-D3(BJ)": 0.23, "ωB97M-V": 0.24, "spread": "0.16 eV (41%)"}, "vibrations": "calculated and estimated", "log10_prefactor_per_second_at_250_C": 13.4}, "other_reactions": [{"equation": "AcOH → OAc* + H*, by O–H scission", "doubts": ["Some of these results are doubtful; see the notes after them."], "r²SCAN+rVV10": {"reaction_energy_eV": -1.46}, "notes_on_the_results": {"doubts": ["At 250 °C its product mostly falls back.", "Its top is a saddle that a separate search of ours found, and wasn't converged again here.", "Its reaction energy is that of a lower form of the product, to which no way was calculated."]}}], "notes_on_the_results": {"doubts": ["One of the face's protons moved to, or well towards, another atom under the bound molecule. The binding includes that, and no barrier to it was searched for."]}}}, "inhibitor_layers": {"Ru(0001)": {"form": "a layer of C₂H₃O₂ from AcOH, held by O–Ru bonds (AcOH → C₂H₃O₂* + ½ H₂)", "molecules_in_the_cell": 12, "molecules_per_nm2": 7.6, "height_Å": 4.6, "bonds_to_the_face": {"O–Ru": {"for_each_molecule": 2.0, "mean_Å": 2.08}}, "share_of_the_face_hidden_from_above": 0.99, "widest_opening_from_above_Å": 0.4, "widest_opening_with_one_missing_Å": 2.1, "energy_of_adding_the_first_eV": {"r²SCAN+rVV10": -1.55, "rev-vdW-DF2": -1.35, "optB88-vdW": -1.44, "spread": "0.20 eV (13%)"}, "loss_by_heat": {"equation": "C₂H₃O₂* → C₂H₃O* + O*", "doubts": ["An acid's layer on a metal may also decompose by C–H scission, which wasn't searched, and so may go far sooner than this.", "Some of these results are doubtful; see the notes after them."], "top_eV": {"r²SCAN+rVV10": 2.78, "rev-vdW-DF2": 2.71, "optB88-vdW": 2.79, "spread": "0.08 eV (3%)"}, "reaction_energy_eV": {"r²SCAN+rVV10": 2.07, "rev-vdW-DF2": 2.01, "optB88-vdW": 2.04, "spread": "0.06 eV (3%)"}, "vibrations": "calculated and estimated", "notes_on_the_results": {"doubts": ["By r²SCAN+rVV10 at 250 °C its product mostly falls back, so its rate of crossing is an upper limit on its decomposing by this path.", "In C₂H₃O₂* → C₂H₃O* + O* nothing was followed to the gas. Its products lie where the path ended, which may be far above their lowest places. So the molecule may decompose nearly as fast as it crosses that top."]}}, "loss_by_H₂O": {"equation": "C₂H₃O₂* + H₂O → AcOH + OH*", "doubts": ["Some of these results are doubtful; see the notes after them."], "top_eV": {"r²SCAN+rVV10": 0.61, "rev-vdW-DF2": 0.79, "optB88-vdW": 0.77, "spread": "0.18 eV (30%)"}, "note": "In r²SCAN+rVV10 its top is crossed far faster than this, and the rate is set by the escape of what leaves.", "reaction_energy_with_the_by_product_adsorbed_eV": {"r²SCAN+rVV10": 0.48, "rev-vdW-DF2": 0.65, "optB88-vdW": 0.63, "spread": "0.17 eV (35%)"}, "reaction_energy_with_the_by_product_in_the_gas_eV": {"r²SCAN+rVV10": 1.57, "rev-vdW-DF2": 1.38, "optB88-vdW": 1.5, "spread": "0.19 eV (12%)"}, "vibrations": "calculated", "log10_rate_per_molecule_per_second": {"r²SCAN+rVV10": [-10.6, -7.1, -4.7], "rev-vdW-DF2": [-8.4, -5.7, -4.3], "optB88-vdW": [-9.8, -6.5, -4.5], "spread": [2.2, 1.4, 0.4]}, "notes_on_the_results": {"doubts": ["This is of H₂O's binding. The face has rearranged under the bound molecule, in that 1 of its Ru–O bonds parted. The binding includes that, and no barrier to it was searched for."]}}}, "Al₂O₃": {"form": "a layer of C₂H₃O₂ from AcOH, held by O–Al bonds, in place of some of the face's OH (AcOH + OH* → C₂H₃O₂* + H₂O)", "height_Å": 2.7, "bonds_to_the_face": {"O–Al": {"for_each_molecule": 1.7, "mean_Å": 1.9}}, "hydrogen_bonds": {"the face's O–H to its O": {"for_each_molecule": 0.3, "mean_Å": 1.66}}, "share_of_the_face_hidden_from_above": 0.86, "widest_opening_from_above_Å": 1.9, "widest_opening_with_one_missing_Å": 3.0, "face's_protons_left_in_the_cell": {"O–H": 2}, "energy_of_adding_the_first_eV": {"r²SCAN+rVV10": -0.81, "rev-vdW-DF2": -0.65, "optB88-vdW": -0.74, "HSE06-D3(BJ)": -0.77, "ωB97M-V": -0.88, "spread": "0.23 eV (28%)"}, "loss_by_heat": {"equation": "C₂H₃O₂* + H* → AcOH", "doubts": ["Some of these results are doubtful; see the notes after them."], "top_eV": {"r²SCAN+rVV10": 1.75, "rev-vdW-DF2": 1.62, "optB88-vdW": 1.64, "HSE06-D3(BJ)": 1.77, "ωB97M-V": 1.78, "spread": "0.16 eV (9%)"}, "reaction_energy_with_the_by_product_in_the_gas_eV": {"r²SCAN+rVV10": 1.82, "rev-vdW-DF2": 1.57, "optB88-vdW": 1.78, "HSE06-D3(BJ)": 1.63, "ωB97M-V": 1.86, "spread": "0.29 eV (16%)"}, "vibrations": "calculated and estimated", "notes_on_the_results": {"doubts": ["Its top has no imaginary vibration among the atoms that were moved, so it's very flat, or needs more of the face to move.", "Bonds other than its own changed too, and the energies include that.", "The step C₂H₃O₂* + H* → AcOH uses up a cell's 2 remaining acidic H, so by itself it can take at most 2 of its 6 molecules, and only thins the layer.", "The layer is crowded, in that its weakest molecule gains 1.1 eV less than a lone one in r²SCAN+rVV10. Any one molecule's loss can relieve that, so a fast loss may only thin the layer."]}}, "loss_by_H₂O": {"equation": "C₂H₃O₂* + H₂O → AcOH + OH*", "doubts": ["Where a top has no imaginary vibration, its softest one is taken as the reaction's.", "Some of these results are doubtful; see the notes after them."], "top_eV": {"r²SCAN+rVV10": 0.26, "rev-vdW-DF2": 0.44, "optB88-vdW": 0.39, "HSE06-D3(BJ)": 0.42, "ωB97M-V": 0.31, "spread": "0.18 eV (69%)"}, "reaction_energy_with_the_by_product_in_the_gas_eV": {"r²SCAN+rVV10": 0.37, "rev-vdW-DF2": 0.3, "optB88-vdW": 0.41, "HSE06-D3(BJ)": 0.38, "ωB97M-V": 0.43, "spread": "0.13 eV (35%)"}, "vibrations": "calculated", "log10_rate_per_molecule_per_second": {"r²SCAN+rVV10": [-3.2, -2.4, -1.9], "rev-vdW-DF2": [-4.2, -3.3], "optB88-vdW": [-4.7, -3.6, -2.9], "HSE06-D3(BJ)": [-5.1, -4.0, -3.2], "ωB97M-V": [-3.8, -2.9, -2.3]}, "notes_on_the_results": {"doubts": ["A stretch of its way has no located saddle, and a higher one may lie there.", "Its top has no imaginary vibration among the atoms that were moved, so it's very flat, or needs more of the face to move.", "The layer is crowded, in that its weakest molecule gains 1.1 eV less than a lone one in r²SCAN+rVV10. Any one molecule's loss can relieve that, so a fast loss may only thin the layer."]}}, "notes_on_the_results": {"doubts": ["At 200 °C, with the inhibitor at 100 Pa and what it gives off at 0.1 Pa, this layer's free energy is up to 0.5 eV a cell above that of a layer of 4 molecules, by r²SCAN+rVV10 and a lone molecule's thermal terms. So it would fill only with more of the inhibitor, or less of that gas."]}}}, "precursor_on_a_full_layer": {"Ru(0001)": {"cell": "1.57 nm², with 184 atoms in the slab and its layer, 2×2 k-points and a cutoff of 540 eV", "doubts": ["Some of these results are doubtful; see the notes after them."], "not_searched": ["The clean face's reaction AlMe₂(OiPr) → C₅H₁₂AlO* + H*, by C–H scission wasn't searched here."], "whole_molecule": {"held_by": "bonding of its Al to an inhibitor's O", "shortest_distances_Å": {"its Al to an inhibitor's O": 1.84}, "height_of_its_Al_above_the_undisturbed_layer's_highest_heavy_atom_Å": 1.8, "bader_charge_of_the_bound_molecule_e": 0.01, "binding_energy_eV": {"r²SCAN+rVV10": -1.09, "rev-vdW-DF2": -0.83, "optB88-vdW": -1.04, "spread": "0.26 eV (24%)"}, "vibrations": "estimated", "desorption": {"log10_prefactor_per_second_at_250_C": 19.8, "log10_rate_constant_per_second": {"r²SCAN+rVV10": [7.6, 9.9, 11.5], "rev-vdW-DF2": [10.7, 12.4, "at once"], "optB88-vdW": [8.1, 10.4, 11.9], "spread": [3.1, 2.5, null]}}}, "fastest_reaction_by_r²SCAN+rVV10_at_250_C": {"equation": "[C₂H₃O₂]* + AlMe₂(OiPr) → Me* + [C₂H₃O₂]AlMe(OiPr)*, where the inhibitor's group is in square brackets", "sort": "an attack at the O that anchors the inhibitor, with a ligand going to the face's Ru", "lengths_at_its_top_Å": {"Al–C, parting": 2.4, "Al–O, forming": 2.59}, "barrier_eV": {"r²SCAN+rVV10": 1.68, "rev-vdW-DF2": 1.84, "optB88-vdW": 1.84, "spread": "0.16 eV (10%)"}, "reaction_energy_eV": {"r²SCAN+rVV10": -0.84, "rev-vdW-DF2": -0.48, "optB88-vdW": -0.68, "spread": "0.36 eV (43%)"}, "vibrations": "estimated", "log10_prefactor_per_second_at_250_C": 10.0}, "log10_rate_of_the_fastest_reaction_per_site_per_second": {"r²SCAN+rVV10": [-13.3, -11.9, -11.4], "rev-vdW-DF2": [-18.2, -15.9, -14.5], "optB88-vdW": [-15.7, -13.9, -12.8], "spread": [4.9, 4.0, 3.1]}, "notes_on_the_results": {"doubts": ["The search moved inhibitors by up to 2.4 Å across the face, and the energies include that. No barrier to those moves was calculated, so the layer may block more than this shows."]}}, "Al₂O₃": {"cell": "1.11 nm², with 141 atoms in the slab and its layer, 1×1 k-points and a cutoff of 540 eV", "not_searched": ["The clean face's reaction AlMe₂(OiPr) → AlC₅H₁₃O(H)*, with what it took from the face in brackets wasn't searched here.", "The products of exchange of its Me with the face's O–H didn't keep their bonds as DFT relaxed them."], "whole_molecule": {"held_by": "bonding of its Al to an inhibitor's O", "shortest_distances_Å": {"its Al to an inhibitor's O": 1.9}, "height_of_its_Al_above_the_undisturbed_layer's_highest_heavy_atom_Å": 1.1, "bader_charge_of_the_bound_molecule_e": 0.02, "binding_energy_eV": {"r²SCAN+rVV10": -1.52, "rev-vdW-DF2": -1.28, "optB88-vdW": -1.52, "HSE06-D3(BJ)": -1.45, "ωB97M-V": -1.54, "spread": "0.26 eV (17%)"}, "vibrations": "estimated", "desorption": {"log10_prefactor_per_second_at_250_C": 19.4, "log10_rate_constant_per_second": {"r²SCAN+rVV10": [2.7, 5.9, 8.1], "rev-vdW-DF2": [5.6, 8.2, 10.0], "optB88-vdW": [2.7, 5.9, 8.1], "HSE06-D3(BJ)": [3.6, 6.6, 8.7], "ωB97M-V": [2.5, 5.8, 7.9], "spread": [3.1, 2.4, 2.1]}}}, "fastest_reaction_by_r²SCAN+rVV10_at_250_C": {"equation": "O–H* + AlMe₂(OiPr) → O–AlMe₂* + iPrOH", "doubts": ["Some of these results are doubtful; see the notes after them."], "sort": "exchange of its OiPr with the face's O–H", "lengths_at_its_top_Å": {"O–H, parting": 1.22, "H–O, forming": 1.22, "Al–O, forming": 1.92}, "barrier_eV": {"r²SCAN+rVV10": 2.31, "rev-vdW-DF2": 2.64, "optB88-vdW": 2.54, "HSE06-D3(BJ)": 2.47, "ωB97M-V": 2.22, "spread": "0.42 eV (18%)"}, "reaction_energy_with_the_by_product_in_the_gas_eV": {"r²SCAN+rVV10": 0.37, "rev-vdW-DF2": 0.71, "optB88-vdW": 0.54, "HSE06-D3(BJ)": 0.33, "ωB97M-V": 0.27, "spread": "0.44 eV (119%)"}, "desorption_barrier_of_the_by_product_eV": "The products lie under 0.1 eV higher apart than where the path ended, which may be a strained state.", "vibrations": "calculated and estimated", "log10_prefactor_per_second_at_250_C": 9.7, "notes_on_the_results": {"doubts": ["The search met a form of the layer that lies 0.28 eV below the one that it was given, and its energies count from that.", "Other bonds changed too, or an inhibitor was pushed up, and the energies include that."]}}, "log10_rate_of_the_fastest_reaction_per_site_per_second": {"r²SCAN+rVV10": [-17.2, -13.7, -12.4], "rev-vdW-DF2": [-22.4, -19.2, -17.0], "optB88-vdW": [-19.9, -15.8, -14.2], "HSE06-D3(BJ)": [-19.2, -15.9, -14.2], "ωB97M-V": [-16.2, -12.7, -11.5], "spread": [6.2, 6.5]}, "other_reactions": [{"equation": "[C₂H₃O₂]* + AlMe₂(OiPr) → Me* + [C₂H₃O₂]AlMe(OiPr)*, where the inhibitor's group is in square brackets", "r²SCAN+rVV10": {"reaction_energy_eV": 0.11}, "notes_on_the_results": {"doubts": ["At 250 °C its product mostly falls back.", "The search met a form of the layer that lies 0.28 eV below the one that it was given, and its energies count from that."]}}], "notes_on_the_results": {"doubts": ["The search met a form of the layer that lies 0.28 eV below the one that it was given, and its energies count from that."]}}}, "precursor_on_a_layer_with_one_molecule_missing": {"Ru(0001)": {"cell": "1.57 nm², with 177 atoms in the slab and its layer, 2×2 k-points and a cutoff of 540 eV", "doubts": ["Some of these results are doubtful; see the notes after them."], "not_searched": ["The clean face's reaction AlMe₂(OiPr) → C₅H₁₂AlO* + H*, by C–H scission wasn't searched here."], "whole_molecule": {"held_by": "bonding of its Al to an inhibitor's O and bonding of its C to the face's Ru", "shortest_distances_Å": {"its C to the face's Ru": 2.41, "its Al to an inhibitor's O": 1.78}, "height_of_its_Al_above_the_undisturbed_layer's_highest_heavy_atom_Å": -0.2, "bader_charge_of_the_bound_molecule_e": 0.35, "binding_energy_eV": {"r²SCAN+rVV10": -1.17, "rev-vdW-DF2": -0.73, "optB88-vdW": -0.94, "spread": "0.44 eV (38%)"}, "vibrations": "estimated", "desorption": {"log10_prefactor_per_second_at_250_C": 21.8, "log10_rate_constant_per_second": {"r²SCAN+rVV10": [8.7, 11.2, 12.9], "rev-vdW-DF2": ["at once", "at once", "at once"], "optB88-vdW": [11.4, "at once", "at once"]}}}, "fastest_reaction_by_r²SCAN+rVV10_at_250_C": {"equation": "[C₂H₃O₂]* + AlMe₂(OiPr) → Me* + [C₂H₃O₂]AlMe(OiPr)*, where the inhibitor's group is in square brackets", "sort": "an attack at the O that anchors the inhibitor, with a ligand going to the face's Ru", "lengths_at_its_top_Å": {"Al–C, parting": 2.11, "Al–O, forming": 2.53}, "barrier_eV": {"r²SCAN+rVV10": 0.45, "rev-vdW-DF2": 0.44, "optB88-vdW": 0.41, "spread": "0.04 eV (9%)"}, "top_eV": {"r²SCAN+rVV10": -0.71, "rev-vdW-DF2": -0.29, "optB88-vdW": -0.53, "spread": "0.42 eV (59%)"}, "reaction_energy_eV": {"r²SCAN+rVV10": -2.02, "rev-vdW-DF2": -1.61, "optB88-vdW": -1.81, "spread": "0.41 eV (20%)"}, "vibrations": "estimated", "log10_prefactor_per_second_at_250_C": 12.4}, "log10_rate_of_the_fastest_reaction_per_site_per_second": {"r²SCAN+rVV10": [2.7, 1.0, -1.4], "rev-vdW-DF2": [-2.3, -3.0, -4.7], "optB88-vdW": [0.6, -0.8, -3.1], "spread": [5.0, 4.0, 3.3]}, "notes_on_the_results": {"doubts": ["The search moved inhibitors by up to 2.0 Å across the face, and the energies include that. No barrier to those moves was calculated, so the layer may block more than this shows."]}}, "Al₂O₃": {"cell": "1.11 nm², with 136 atoms in the slab and its layer, 1×1 k-points and a cutoff of 540 eV", "not_searched": ["The clean face's reaction AlMe₂(OiPr) → AlC₅H₁₃O(H)*, with what it took from the face in brackets wasn't searched here."], "whole_molecule": {"held_by": "bonding of its Al to an inhibitor's O", "shortest_distances_Å": {"its Al to an inhibitor's O": 1.9}, "height_of_its_Al_above_the_undisturbed_layer's_highest_heavy_atom_Å": -0.6, "bader_charge_of_the_bound_molecule_e": 0.03, "binding_energy_eV": {"r²SCAN+rVV10": -1.69, "rev-vdW-DF2": -1.4, "optB88-vdW": -1.69, "HSE06-D3(BJ)": -1.62, "ωB97M-V": -1.73, "spread": "0.33 eV (20%)"}, "vibrations": "estimated", "desorption": {"log10_prefactor_per_second_at_250_C": 19.8, "log10_rate_constant_per_second": {"r²SCAN+rVV10": [1.0, 4.6, 7.0], "rev-vdW-DF2": [4.6, 7.5, 9.4], "optB88-vdW": [1.1, 4.7, 7.1], "HSE06-D3(BJ)": [1.9, 7.7], "ωB97M-V": [0.6, 4.3, 6.8]}}}, "fastest_reaction_by_r²SCAN+rVV10_at_250_C": {"equation": "O–H* + AlMe₂(OiPr) → O–AlMe(OiPr)* + CH₄", "doubts": ["Some of these results are doubtful; see the notes after them."], "sort": "exchange of its Me with the face's O–H", "lengths_at_its_top_Å": {"O–H, parting": 1.2, "Al–C, parting": 2.06, "H–C, forming": 1.44, "Al–O, forming": 1.9}, "barrier_eV": {"r²SCAN+rVV10": 1.56, "rev-vdW-DF2": 1.59, "optB88-vdW": 1.5, "HSE06-D3(BJ)": 1.57, "ωB97M-V": 1.52, "spread": "0.09 eV (6%)"}, "top_eV": {"r²SCAN+rVV10": -0.14, "rev-vdW-DF2": 0.19, "optB88-vdW": -0.19, "HSE06-D3(BJ)": -0.05, "ωB97M-V": -0.21, "spread": "0.40 eV (286%)"}, "reaction_energy_with_the_by_product_in_the_gas_eV": {"r²SCAN+rVV10": -1.04, "rev-vdW-DF2": -0.78, "optB88-vdW": -1.15, "HSE06-D3(BJ)": -0.92, "ωB97M-V": -1.24, "spread": "0.46 eV (44%)"}, "desorption_barrier_of_the_by_product_eV": "The products lie under 0.1 eV higher apart than where the path ended, which may be a strained state.", "vibrations": "calculated and estimated", "log10_prefactor_per_second_at_250_C": 11.8, "notes_on_the_results": {"doubts": ["The search met a form of the layer that lies 0.39 eV below the one that it was given, and its energies count from that.", "Other bonds changed too, or an inhibitor was pushed up, and the energies include that."]}}, "log10_rate_of_the_fastest_reaction_per_site_per_second": {"r²SCAN+rVV10": [-6.1, -3.1, -3.1], "rev-vdW-DF2": [-6.9, -6.1, -5.7], "optB88-vdW": [-2.5, -2.6], "HSE06-D3(BJ)": [-6.2, -3.8, -3.8], "ωB97M-V": [-5.6, -2.6, -2.5]}, "other_reactions": [{"equation": "O–H* + AlMe₂(OiPr) → O–AlMe₂* + iPrOH", "doubts": ["Some of these results are doubtful; see the notes after them."], "r²SCAN+rVV10": {"reaction_energy_with_the_by_product_in_the_gas_eV": -0.58}, "notes_on_the_results": {"doubts": ["The search met a form of the layer that lies 0.39 eV below the one that it was given, and its energies count from that.", "The search moved inhibitors by up to 4.3 Å across the face, and the energies include that. No barrier to those moves was calculated, so the layer may block more than this shows.", "Other bonds changed too, or an inhibitor was pushed up, and the energies include that."]}}, {"equation": "[C₂H₃O₂]* + AlMe₂(OiPr) → Me* + [C₂H₃O₂]AlMe(OiPr)*, where the inhibitor's group is in square brackets", "doubts": ["Some of these results are doubtful; see the notes after them."], "r²SCAN+rVV10": {"top_eV": 0.37, "reaction_energy_eV": -0.35}, "notes_on_the_results": {"doubts": ["At 250 °C its product mostly falls back.", "Its saddle wasn't followed down to the reactants and the products.", "The search met a form of the layer that lies 0.39 eV below the one that it was given, and its energies count from that.", "Other bonds changed too, or an inhibitor was pushed up, and the energies include that."]}}], "notes_on_the_results": {"doubts": ["The search met a form of the layer that lies 0.39 eV below the one that it was given, and its energies count from that."]}}}, "comparison": {"about": "These are calculated steps on ideal slabs, and no forecast of whether or where a film grows, even where the methods agree. A rule that we built on such steps called 22 of 50 published cases of selective deposition rightly (44%), where always saying “no selectivity” gets 25. What follows comes from the same states as the rates above. The precursor's uptake is how often an empty site gains it for at least a second. Where the bound molecule stays that long, every collision is assumed to count, less any that a calculated saddle before that state turns back. Otherwise it's the collisions times the chance of its likeliest reaction that leaves its central atom there. It has a range where a product can fall back or carry that atom off, or where the whole molecule, if it ignored its neighbours, would fill most sites but leaves within a second, as the further step that uses that state up takes a second or no time. Where r²SCAN+rVV10 has a by-product leave within that second, its calculated exit is the further step, and gives no range. By our own criterion the inhibitor stays where a lone molecule takes the layer's form within 100 s at 100 Pa, and then can't return to the gas within a second. A form that loses an H to a metal, or an acidic one to a bare metallic nitride's N or a metal's adsorbed O (whose hop to the metal is assumed), stays instead unless it's over 0.2 eV uphill in free energy, with that H adsorbed or gone as H₂ at 0.1 Pa, and always where we lack the H's energy. The layer is then taken to be complete, unless heat removes one of its molecules, or takes one over the top of a scission on a metal (other than a β hydrogen's), within a second, which may only thin it, and the precursor then has no rate. Nor has it where a form that wouldn't last crosses such a top, or loses one of two fragments other than H, sooner than it returns to the gas. Otherwise, where no form stays the surface is taken to be clean, though a few molecules may still break there, and where only another form does, whose layer wasn't calculated, the precursor has no rate. A layer is full by our own cut-off on what a further molecule gains, and a missing molecule's site is as it was before the inhibitor came. Further bonds, cross-links and reactions of a molecule's leftover ligands are left out, and only a few sorts of loss were searched. A form that has given off a by-product is assumed not to return, though on a hydroxylated oxide it might, by taking a neighbouring OH's proton.", "the_inhibitor's_fate": {"Ru(0001)": {"note": "These leave out a possible way of decomposing, which wasn't searched.", "r²SCAN+rVV10": ["stays", "stays", "stays"], "rev-vdW-DF2": ["stays", "stays", "stays"], "optB88-vdW": ["stays", "stays", "stays"]}, "Al₂O₃": {"rev-vdW-DF2": ["stays but may not fill its layer", "stays but may not fill its layer", "stays but may not fill its layer"], "optB88-vdW": ["stays but may not fill its layer", "stays but may not fill its layer", "stays but may not fill its layer"], "ωB97M-V": ["stays but may not fill its layer", "stays but may not fill its layer", "stays but may not fill its layer"]}}, "log10_of_the_precursor's_uptake_on_Ru(0001)_over_that_on_Al₂O₃": {"without the inhibitor": {"r²SCAN+rVV10": [0.0, 0.0, 0.0], "rev-vdW-DF2": [0.0, 0.0, 0.0], "optB88-vdW": [0.0, 0.0, 0.0], "spread": [0.0, 0.0, 0.0]}}, "at_250_C": {"the inhibitor": "By r²SCAN+rVV10, on Ru(0001) the inhibitor stays, and on Al₂O₃ it stays but may not fill its layer. On Ru(0001) the layer may decompose far sooner than calculated, by a scission that wasn't searched. On Al₂O₃ H₂O removes a better-held molecule of the layer in very roughly 10^2 s (C₂H₃O₂* + H₂O → AcOH + OH*, +0.4 eV), which may only thin it, as it's crowded. What that leaves can differ from the calculated gap. On Al₂O₃ the full layer's free energy is up to 0.4 eV a cell above that of 4 of its 6 molecules, with its by-product at 0.1 Pa, so it may not fill. The film's own surface is like Al₂O₃, so in this model further doses of the inhibitor would fare on the film as they do there.", "without the inhibitor": "By r²SCAN+rVV10, on Ru(0001) the precursor binds by 2.6 eV and stays, and is assumed to be taken up at every collision, which is an upper limit, as any barrier on its way in is left out. On Al₂O₃ the precursor binds by 2.7 eV and stays, and is assumed to be taken up at every collision, which is an upper limit, as any barrier on its way in is left out. Its calculated uptake is within tenfold on the two by all 3 methods. It's over 1 s⁻¹ on both by all 3 methods."}}, "run_times": {"about": "Measured hours of all the calculations that this pair draws on, most of which other records share. A card is a GPU.", "programs": ["dft", "dft", "PET-MAD-S 1.6.0", "dft-python", "simple-dftd3 1.7"], "r²SCAN+rVV10": {"core_hours": 1548.5}, "rev-vdW-DF2": {"core_hours": 218.92}, "optB88-vdW": {"core_hours": 229.46}, "HSE06-D3(BJ)": {"core_hours": 51.4, "card_hours": 0.12}, "ωB97M-V": {"core_hours": 135.01, "card_hours": 0.2}, "searches, and other runs": {"core_hours": 1091.89, "card_hours": 0.38}}}